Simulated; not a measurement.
{"formula": "Sr3Ti2O7", "space_group": "I4/mmm", "property": "barrier to an ion's migration", "of": {"ion": "Sr", "charge": 2, "mechanism": "vacancy", "path": "the easiest that leads in all three directions"}, "method": {"name": "r²SCAN in a supercell, on paths from nudged elastic bands in the learned potential PET-MAD", "program": "The DFT code, with UPET 0.3.1 and ASE 3.30 for the paths", "known_error": "For doubly charged ions in crystals without moments we have compared only four barriers with measurements, which plain r²SCAN missed by 0.1 to 0.3 eV, three of them too low; the highest of those barriers is about 2.7 eV."}, "notes": ["The barrier is the least energy, above the lowest form of one isolated vacancy, at which the hops that were found join into one network in three directions. The energy to make the vacancy, its binding to other defects, and zero-point motion are left out.", "The supercell has 108 atoms and repeats every 11.7 Å, with the crystal's lattice held. The vacancy is made by removing Sr²⁺, against a uniform background charge, so no polaron goes with it.", "The potential's own values and the size corrections come from structures that the learned potential PET-MAD relaxed and DFT didn't. The potential was trained on r²SCAN, and has no notion of charge.", "Each energy has its own size correction, for the strain between the defect and its periodic copies, which the potential finds in a cell of 216 atoms. By a sum over point charges, the charge's interaction with its copies makes the barrier too high by about 0.5 eV divided by the static permittivity, which wasn't calculated.", "An element's sites are numbered in the order in which the structure lists them.", "Fixed settings of the search for hops, unless a run says otherwise: BFGS relaxes the defect's forms to 0.015 eV/Å or for 150 steps, whichever comes first. A band starts with 5 to 9 images between its ends, and has springs of 1 eV/Å² and the improved tangent. FIRE moves it to 0.3 eV/Å or for 25 steps, and then, with its top image climbing and looser limits for the others, to 0.04 eV/Å or for 80 steps. A band that passes a resting place is split there. A top image that hasn't settled is then moved on its own, by BFGS. A hop is given up if its ends relax to other places, if over 0.12 eV/Å is left on its top image, or if an atom jumps over 2.2 Å between images. In a larger cell BFGS relaxes each form and saddle to 0.01 eV/Å or for 110 steps, with a saddle kept from moving along its band. Any band still running 120 minutes into the search is stopped, and so is any relaxation at 180 minutes.", "Fixed settings of DFT's correction of a hop: it takes up to 10 quasi-Newton steps, which start from the potential's force constants and move no atom over 0.2 Å. They end once the next is predicted to change the energy by under 0.02 eV, or 0.06 after the last that is allowed, and that change is added. A saddle whose first forces reach 0.15 eV/Å (rms) is also tested by a step off it, if any step is left.", "The remaining notes are on the crystal's structure and ground state.", "The gap in r²SCAN is typically 20 to 30% too narrow, by our tests."], "caution": "Some of these results are doubtful; see the notes after them.", "values": {"barrier_in_all_three_directions_eV": 4.56, "hops_calculated_in_DFT": [{"between": "Sr2 and Sr1", "length_Å": 3.75, "direction": "along c", "saddle_above_the_lowest_form_eV": 4.56}], "neighbours_of_the_moving_ion": {"at_the_limiting_saddle": "4 O at 2.26 Å and 4 Ti at 2.88 to 2.97 Å", "nearest_other_atom_there": "O at 3.33 Å", "nearest_O_there_had_they_not_moved": "1.86 to 2.04 Å", "nearest_O_when_it_is_on_its_lattice_site": "12 at 2.76 Å"}, "size_correction_in_the_barrier_eV": -0.08, "by_the_learned_potential_alone": {"barrier_in_all_three_directions_eV": 4.64, "energies_along_the_limiting_hop_without_size_correction_eV": [0.0, 0.44, 1.69, 3.54, 4.72, 4.07, 2.6, 1.27, 0.77], "limiting_hop_bows_by_Å": 0.1}}, "structure": {"cell": {"a": 3.903, "c": 20.343}, "sites": [["Sr", "2a", 0, 0, 0], ["Sr", "4e", 0, 0, 0.1843], ["Ti", "4e", 0, 0, 0.4024], ["O", "2b", 0, 0, 0.5], ["O", "4e", 0, 0, 0.3065], ["O", "8g", 0, 0.5, 0.0961]], "relaxed_in": "r²SCAN", "starting_structure": "a measured one from the Crystallography Open Database"}, "ground_state": {"method": "r²SCAN", "program": "dft", "energy_above_hull_meV_per_atom": 0, "magnetic_order": "none"}, "notes_on_the_results": {"notes": ["As the potential relaxes it, without DFT, the vacancy is lowest at Sr2. It is 0.79 eV higher at Sr1.", "For the vacancy, DFT's energy is that of a structure which the potential relaxed and DFT didn't, since DFT's forces on it were already small. The path also needs 1 other kind of hop, with a lower saddle, which this calculation left to the potential.", "On the potential's vacancy and saddle, r²SCAN found forces of 0.05 eV/Å (rms). Relaxing the saddle in r²SCAN moved atoms by up to 0.03 Å. That took 1 step for the saddle.", "The easiest path, which crosses the crystal in the ab plane, takes 1.77 eV, by a calculation that rests partly on structures which only the potential relaxed.", "The potential's own barrier is rough, as any over 3 eV is, since a potential learns few cells that are so squeezed.", "In the supercell the potential has 1.79 eV for the saddle that limits its own easiest path, and on the same structures, with no atom moved, a second potential, PET-OMat, has 1.74 eV.", "The search follows a limited number of forms and hops, and can miss a lower path. Of 7 candidate hops, 4 were followed to a saddle."]}, "run_times": {"this_property": ["The learned potential PET-MAD, relaxations and nudged elastic bands for a vacancy's hops (107 atoms, at least 4 paths, minima and saddles relaxed again with 215 atoms): 2.7 min on 16 vCPUs (AMD EPYC).", "The learned potential PET-MAD, finite-difference Hessian to precondition DFT's steps, 2 runs (107 atoms): 95 s to 1.8 min each on 4 vCPUs (Intel Xeon).", "r²SCAN single point, 3 runs (107 atoms, 1 k-point, charged cell): 66 to 79 s each on 4 vCPUs (AMD EPYC), summing to 3.5 min.", "Together these used 71 vCPU-minutes."]}}